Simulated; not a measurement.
{"formula": "BaGa2SiS6", "space_group": "P1", "property": "second-order optical susceptibility", "method": {"name": "r²SCAN perturbation theory to third order, for the electrons at low frequency with the ions held", "program": "The DFT code, with our own scripts for the figures over directions", "known_error": "In our tests on 17 crystals with gaps over 1.5 eV in r²SCAN, a main entry was typically 15% from the one measured with infrared light and at worst 3 times it, in NaNO₂, and small entries were far rougher."}, "notes": ["The response has local fields but no excitons, and keeps r²SCAN's own gap, which is about 3.6 eV on its k-mesh, though a mesh can miss the band edges.", "d is half of χ⁽²⁾, in Voigt's notation with x along a and y in the plane of a and b. Symmetry, and Kleinman's at low frequency, gives the entries that aren't listed, and all change sign in the inverted crystal.", "A powder's d is Kurtz and Perry's root mean square over orientations, which ignores phase matching. The largest d is a size, without its sign.", "Miller's ratio is the powder's d over the cube of the mean linear susceptibility.", "The remaining notes are on the crystal's structure and ground state.", "The gap in r²SCAN is typically 20 to 30% too narrow, by our tests."], "values": {"powder_d_pm_per_V": 10.6, "largest_d_with_pump_and_harmonic_polarised_alike_pm_per_V": 15.8, "light_polarised_for_that_d": "at θ = 80° from z and φ = −165° from x", "d_pm_per_V": {"d11": 11.9, "d23": -9.33, "d33": 7.78, "d12": -7.17, "d16": 7.1, "d22": 6.56, "d31": -3.56, "d14": -2.58, "d13": -2.52, "d32": 1.1}, "refractive_indices_for_light_polarised": {"at θ = 36° from z and φ = −112° from x": 2.233, "at θ = 89° from z and φ = −21° from x": 2.238, "at θ = 54° from z and φ = 70° from x": 2.294}, "miller_ratio_pm_per_V": 0.155}, "structure": {"cell": {"a": 6.167, "b": 6.251, "c": 6.412, "alpha": 99.25, "beta": 104.03, "gamma": 98.06}, "sites": [["Ba", "1a", 0, 0, 0], ["Ga", "1a", 0.5269, 0.3882, 0.8246], ["Ga", "1a", 0.7881, 0.527, 0.418], ["Si", "1a", 0.3709, 0.8157, 0.5566], ["S", "1a", 0.1132, 0.5954, 0.2998], ["S", "1a", 0.2443, 0.1177, 0.5805], ["S", "1a", 0.4237, 0.7284, 0.8695], ["S", "1a", 0.5669, 0.2587, 0.1388], ["S", "1a", 0.6794, 0.8636, 0.4655], ["S", "1a", 0.8668, 0.4395, 0.7527]], "relaxed_in": "r²SCAN", "starting_structure": "a calculated one from the Materials Project"}, "ground_state": {"method": "r²SCAN", "program": "dft", "energy_above_hull_meV_per_atom": 0, "magnetic_order": "none"}, "run_times": {"this_property": ["r²SCAN DFPT Raman tensors and χ⁽²⁾ with their ground state (10 atoms, 3×3×3 k-mesh, 4×4×4 k-mesh for the density and further k-points of its own for the field's response): 6.2 min on 16 vCPUs (Intel Xeon)."]}}